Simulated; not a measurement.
{"formula": "YPdGe2", "space_group": "Cmcm", "property": "electric field gradients and quadrupole couplings", "method": {"name": "r²SCAN", "program": "our DFT code", "known_error": "In our tests on 74 crystals, 83 quadrupole couplings of various elements lay typically 10% from the measured ones, and within 25% four times in five, though small ones can be far off."}, "notes": ["The gradients are for atoms at rest. Vzz is the tensor's principal value of largest size. A coupling is the size of eQVzz/h, for the isotope's tabulated quadrupole moment Q (Stone, IAEA, INDC(NDS)-0833, 2021). A site's number counts its element's sites in the structure's order.", "The gradient at Pd is what is left of large parts that cancel. In our repeats of gradients over 0.3 × 10²¹ V/m² that passed our other checks, our DFT code's and VASP's sizes differed by over a quarter at 3 of 36 sites of Pd and 12 of 55 of Pt."], "caution": "Some of these results are doubtful; see the notes after them.", "structure": {"cell": {"a": 4.037, "b": 18.209, "c": 4.217}, "sites": [["Y", "4c", 0, 0.1008, 0.25], ["Pd", "4c", 0, 0.3322, 0.25], ["Ge", "4c", 0, 0.4647, 0.25], ["Ge", "4c", 0, 0.7473, 0.25]], "relaxed_in": "r²SCAN", "starting_structure": "a calculated one from the Open Quantum Materials Database"}, "values": {"sites": {"Y": {"Vzz_1e21_V_per_m2": 3.81, "asymmetry": 0.06}, "Pd": {"Vzz_1e21_V_per_m2": -4.32, "asymmetry": 0.3, "isotope": "105Pd", "quadrupole_coupling_size_MHz": 69.0, "highest_NQR_line_MHz": 20.4}, "Ge1": {"Vzz_1e21_V_per_m2": 8.97, "asymmetry": 0.52, "Vzz_axis": "along c", "isotope": "73Ge", "quadrupole_coupling_size_MHz": 42.5, "highest_NQR_line_MHz": 6.93}, "Ge2": {"Vzz_1e21_V_per_m2": -10.0, "asymmetry": 0.17, "Vzz_axis": "along b", "isotope": "73Ge", "quadrupole_coupling_size_MHz": 47.5, "highest_NQR_line_MHz": 7.89}}}, "ground_state": {"method": "r²SCAN", "program": "our DFT code", "energy_above_hull_meV_per_atom": 45, "magnetic_order": "none"}, "notes_on_the_results": {"notes": ["By Löwdin's projections, Ge1's p orbital along the axis of Vzz holds 0.86 electrons, and the two across it 1.09 each on average; Ge2's p orbital along the axis of Vzz holds 1.13 electrons, and the two across it 0.87 each on average. These counts move charge from anions to cations, so they compare only between sites with like neighbours, and to about 0.03 electron. In our tests such counts followed large changes of a gradient, but not always those of about 10%.", "At Y and Pd, a coarser mesh of k-points may change the gradient by up to a quarter, or by 0.04 × 10²¹ V/m² where it is small.", "The remaining notes are on the crystal's structure and ground state.", "Another structure of this formula, one from the Materials Project in space group Immm, lies 38 meV per atom below the crystal."]}, "run_times": {"this_property": ["Our DFT code, r²SCAN single point with electric field gradients, 2 runs (8 atoms): 14 s (1,296 k-points) and 38 s (2,520 k-points) on 16 vCPUs (Intel Xeon).", "Our DFT code, r²SCAN single point (8 atoms, 576 k-points): 66 s on 4 vCPUs (Intel Xeon).", "Together these used 18 vCPU-minutes."]}}